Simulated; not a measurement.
{"formula": "TlAgGeBr4", "space_group": "P2_1/m", "property": "electric field gradients and quadrupole couplings", "method": {"name": "r²SCAN+rVV10", "program": "dft", "known_error": "In our tests on 74 crystals, 83 quadrupole couplings of various elements lay typically 10% from the measured ones, and within 25% four times in five, though small ones can be far off."}, "notes": ["The gradients are for atoms at rest. Vzz is the tensor's principal value of largest size. A coupling is the size of eQVzz/h, for the isotope's tabulated quadrupole moment Q (Stone, IAEA, INDC(NDS)-0833, 2021). A site's number counts its element's sites in the structure's order.", "Spin–orbit coupling is left out, which can move the gradients at and beside Tl. In our tests it moved some heavy elements' by next to nothing, and Bi's in Bi₂Se₃ by over half.", "We haven't compared a gradient at Tl with measurement, so the known error doesn't cover it.", "The remaining notes are on the crystal's structure and ground state.", "r²SCAN+rVV10 puts Cu's and Ag's filled d levels too high, so such a compound's gap is typically 1 to 2 eV too narrow, and can close."], "caution": "Some of these results are doubtful; see the notes after them.", "structure": {"cell": {"a": 6.487, "b": 7.122, "c": 9.043, "beta": 92.59}, "sites": [["Tl", "2e", 0.2837, 0.25, 0.455], ["Ag", "2e", 0.0526, 0.25, 0.8156], ["Ge", "2e", 0.6985, 0.25, 0.0384], ["Br", "2e", 0.0873, 0.25, 0.1121], ["Br", "2e", 0.8244, 0.25, 0.5777], ["Br", "4f", 0.3956, 0.4997, 0.7835]], "relaxed_in": "r²SCAN+rVV10", "starting_structure": "a calculated one from the Alexandria database"}, "values": {"sites": {"Tl": {"Vzz_1e21_V_per_m2": -7.19, "asymmetry": 0.45}, "Ag": {"Vzz_1e21_V_per_m2": -10.1, "asymmetry": 0.09}, "Ge": {"Vzz_1e21_V_per_m2": -7.63, "asymmetry": 0.34, "isotope": "73Ge", "quadrupole_coupling_size_MHz": 36.2, "highest_NQR_line_MHz": 5.97}, "Br1": {"Vzz_1e21_V_per_m2": -19.6, "asymmetry": 0.98, "isotope": "79Br", "quadrupole_coupling_size_MHz": 147, "highest_NQR_line_MHz": 84.1}, "Br2": {"Vzz_1e21_V_per_m2": 17.4, "asymmetry": 0.0, "Vzz_axis": "towards a neighbouring Ag", "isotope": "79Br", "quadrupole_coupling_size_MHz": 130, "highest_NQR_line_MHz": 65.1}, "Br3": {"Vzz_1e21_V_per_m2": 26.8, "asymmetry": 0.49, "Vzz_axis": "towards a neighbouring Ge", "isotope": "79Br", "quadrupole_coupling_size_MHz": 200, "highest_NQR_line_MHz": 104}}}, "ground_state": {"method": "r²SCAN+rVV10", "program": "dft", "energy_above_hull_meV_per_atom": 47, "magnetic_order": "none"}, "notes_on_the_results": {"notes": ["By Löwdin's projections, Br1's p orbital along the axis of Vzz holds 1.92 electrons, and the two across it 1.71 each on average; Br2's p orbital along the axis of Vzz holds 1.75 electrons, and the two across it 1.85 each on average; Br3's p orbital along the axis of Vzz holds 1.56 electrons, and the two across it 1.87 each on average. These counts move charge from anions to cations, so they compare only between sites with like neighbours, and to about 0.03 electron. In our tests such counts followed large changes of a gradient, but not always those of about 10%.", "Where the asymmetry is near 1, Vzz's sign and axis say little.", "The remaining notes are on the crystal's structure and ground state.", "The crystal's strongest bonds, judged by their lengths, formed layers before its relaxation, and now form a three-dimensional network."]}, "run_times": {"this_property": ["r²SCAN+rVV10 single point with electric field gradients (14 atoms, 96 k-points): 17 s on 16 vCPUs (Intel Xeon).", "r²SCAN+rVV10 single point (14 atoms, 96 k-points): 15 s on 16 vCPUs (Intel Xeon).", "Together these used 8.5 vCPU-minutes."]}}